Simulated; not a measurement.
{"fragment": "cyclo[CCCHCH(O)CH]", "formula": "C5H3O", "face": "Ir(100)", "about": "Part of a network of reactions for the thermal atomic layer deposition of Ir on itself. The slab was cut from the crystal at rev-vdW-DF2's lattice (a = 3.859 Å), and is 7.7 Å thick, with its lowest 60% of atoms held. In rev-vdW-DF2 its surface energy is 22% above that of the lowest face that was tried, (111). In rev-vdW-DF2's tests of this slab with Cl, CO and an adatom, a finer k-mesh than the energies' moved an energy of adsorption by up to 0.009 eV (0.5%), a wider cell (where the site was the same) by 0.02 eV (0.9%), and more held layers by 0.06 eV (3.3%), where the percentages are of those energies' mean size. This face is as it was cut. A real clean Ir(100) takes on a denser, nearly hexagonal top layer, which many adsorbates undo, and which wasn't calculated.", "method": "Plane-wave PAW DFT. rev-vdW-DF2 made the structures and vibrations, from starts that learned potentials proposed, and r²SCAN+rVV10, optB88-vdW and RPBE are single points on those structures. optB88-vdW is close kin to rev-vdW-DF2, so their agreement shows little, and RPBE has no dispersion, so it binds large fragments too weakly. A star marks what is adsorbed. Each fragment is alone in its cell on a clean face, where a film that grows is crowded and rough. Energies are electronic, with no zero-point energy unless they say so. The slab is Ir80, with its lowest 48 atoms held, in a cell of 1.19 nm² by 25 Å, with a dipole correction. Its k-mesh is 2×2 shifted for structures and 3×3 shifted for energies, which are extrapolated from a Gaussian smearing of 0.2 eV. Each energy had a search for lower electronic states. rev-vdW-DF2's also tested for a magnet, and the other methods have spin only where it found one. Free molecules and solids were relaxed in rev-vdW-DF2 too, in cells and meshes of their own, and each method has one cutoff for them and the slab. Atoms count as bonded within 1.22 times the sum of their covalent radii plus 0.1 Å, and hollows of different stacking aren't told apart. Wavenumbers are with the slab held still, so by the reduced mass the stretch of a bond to one of its atoms is too low, by up to about half where that atom is much the lighter.", "search": "The learned potential PET-MAD relaxed 112 starts, which were made by docking it at random sites. It then tried 96 changes to the lowest. Another learned potential relaxed 144 more starts. DFT relaxed 2 of the proposed structures.", "known_errors": ["Against 9 binding energies of H, O and small molecules on Ru, Rh and Ir, derived from measurements, the mean absolute error was 0.33 eV (29% of the mean size) in rev-vdW-DF2, 0.49 (43%) in r²SCAN+rVV10, 0.33 (29%) in optB88-vdW and 0.29 (25%) in RPBE. In rev-vdW-DF2, all of them were too strong. RPBE's error is mostly that of NH₃ and two alkanes, which it binds too weakly or not at all. In rev-vdW-DF2, 7 differences between them of over 0.2 eV (0.61 on average) were 25% off, and 100% had the right sign. So rev-vdW-DF2 missed our pass mark (0.2 eV and 25%, with differences under 50% off and 85% right in sign). Trends between faces are barely tested. No measured case had a halogen, a precursor or a large ligand, or was on Mo or a compound.", "A random 75 early fragments were searched again, about three times as hard and from another seed. In rev-vdW-DF2 that found a state over 0.1 eV lower (3% of a mean formation energy) in 6 of them, by at most 0.8 eV. The larger ones among them had had about 50 to 65 starts on PET-MAD, where later ones have 112."], "first_starts_that_became_something_else_on_PET-MAD": {"cyclo[C(O)CHCCCH]* + H*": 13, "cyclo[C(O)CH2CCCH]*": 2, "CHCCCHCHO*": 2, "cyclo[CCCCH(O)CH]* + H*": 2, "others": 2}, "formation_energy_eV": {"reaction": "H2O(g) + 5 CH4(g) → cyclo[CCCHCH(O)CH]* + 9.5 H2(g)", "rev-vdW-DF2": 5.45, "r²SCAN+rVV10": 5.99, "optB88-vdW": 5.57, "RPBE": 7.65, "range": "2.20 eV, 36% of their mean size (0.54 eV without RPBE)", "signs": "agree"}, "in_rev-vdW-DF2": {"bonded": "O to 2 Ir; C to 1 Ir (×2); C to 2 Ir (×2)", "bonds_to_the_slab_Å": {"O1–Ir(s)": [2.2, 2.2], "C4–Ir(s)": [2.1], "C6–Ir(s)": [2.06, 2.16], "C7–Ir(s)": [2.06, 2.16], "C8–Ir(s)": [2.1]}, "own_bonds_Å": {"O1–C2": 1.5, "C2–H3": 1.1, "C2–C4": 1.54, "C4–H5": 1.09, "C4–C6": 1.47, "C6–C7": 1.46, "C2–C8": 1.54, "C7–C8": 1.47, "C8–H9": 1.09}, "bader_charge_e": -0.92, "bader_charges_e": {"O1": -0.87, "C2": 0.4, "H3": 0.05, "C4": -0.1, "H5": 0.07, "C6": -0.23, "C7": -0.23, "C8": -0.1, "H9": 0.07}, "work_function_eV": {"clean": 5.81, "with_it": 5.21}, "d_band_centre_of_the_bonded_atoms_when_clean_eV": -2.02, "largest_move_of_a_slab_atom_Å": 0.14, "wavenumbers_cm-1": "185 235 277 309 421 442 448 508 536 625 739 755 783 843 854 863 945 985 1058 1135 1179 1221 1239 1260 2945 3077 3079", "poses_and_their_eV_above_it_on_the_structures_mesh": [["O to 2 Ir; C to 1 Ir (×2); C to 2 Ir (×2)", 0.0], ["O to 2 Ir; C to 1 Ir (×2); C to 2 Ir (×2)", 0.73]], "structure_Å": "O1 0.00 0.00 1.70; C2 0.00 -1.32 2.41; H3 0.00 -1.03 3.47; C4 -1.20 -2.22 2.06; H5 -2.14 -2.11 2.61; C6 -0.73 -3.49 1.50; C7 0.73 -3.49 1.50; C8 1.20 -2.22 2.06; H9 2.14 -2.11 2.61; Ir(s) -1.40 0.54 0.09; Ir(s) 1.40 0.54 0.09; Ir(s) -1.43 -2.12 -0.02; Ir(s) -1.40 -4.89 0.13; Ir(s) 1.40 -4.89 0.13; Ir(s) 1.43 -2.12 -0.02"}, "run_times": ["a search for a fragment's poses with the learned potential PET-MAD (89 atoms): 764 s on 16 vCPUs (Intel Xeon).", "relaxations with a learned potential, and not DFT (89 atoms): 19 s on one shared H100.", "rev-vdW-DF2 relaxation of a slab, 3 runs (80 to 89 atoms): 58 to 263 s each on 16 vCPUs (AMD EPYC, Intel Xeon).", "rev-vdW-DF2 single point on a slab, with a search for lower electronic states, 3 runs (80 to 89 atoms): 29 to 641 s each on 16 vCPUs (AMD EPYC).", "r²SCAN+rVV10 single point on a slab, with a search for lower electronic states, 2 runs (80 to 89 atoms): 193 to 326 s each on 16 vCPUs (AMD EPYC, Intel Xeon).", "optB88-vdW single point on a slab, with a search for lower electronic states, 2 runs (80 to 89 atoms): 49 to 149 s each on 16 vCPUs (AMD EPYC, Intel Xeon).", "RPBE single point on a slab, with a search for lower electronic states, 2 runs (80 to 89 atoms): 55 to 56 s each on 16 vCPUs (AMD EPYC).", "rev-vdW-DF2 force constants of an adsorbate by finite differences in the DFT code, 2 runs (89 atoms): 472 to 929 s each on 16 vCPUs (AMD EPYC, Intel Xeon)."]}